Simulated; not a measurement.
{"formula": "ZnSnAs2", "space_group": "I-42d", "property": "sound speeds, the Debye temperature, and rough estimates of the thermal conductivity", "method": {"name": "Christoffel's equation for sound, starting from the crystal as relaxed in RPBE", "program": "dft", "run_in": "RPBE", "by_quantity": ["Debye temperature, longitudinal speed of sound, transverse speed of sound: RPBE, from the elastic constants"], "in_general": "The elastic constants, from strained cells in the ground state's own method, give the speeds and the Debye temperature. Cahill's model gives the conductivity of a glass, and Slack's formula a rough one for the crystal, with no scattering calculated and the anharmonicity guessed from Poisson's ratio. In our test on 51 measured crystals, with r²SCAN's elastic constants, Slack's was typically off by a factor of 2.6, either way. The ground state's own program gives the stresses. Our own scripts fit the elastic constants to them, and apply the published formulas."}, "values": {"longitudinal_sound_speed_of_a_polycrystal_in_km/s": 4.13, "shear_sound_speed_of_a_polycrystal_in_km/s": 2.4, "Debye_mean_of_the_sound_speeds_in_km/s": 2.64, "highest_sound_speed_in_any_direction_in_km/s": 4.39, "lowest_sound_speed_in_any_direction_in_km/s": 1.96, "acoustic_impedance_of_a_polycrystal_in_MRayl": 21.1, "Debye_temperature_from_the_elastic_constants_in_K": 261, "least_lattice_thermal_conductivity_at_300_K_by_Cahill's_model_in_W/(m_K)": 0.52, "lattice_thermal_conductivity_at_300_K_by_Slack's_formula_in_W/(m_K)": null}, "structure": {"cell": {"a": 6.006, "c": 12.044}, "sites": [["Zn", "4a", 0, 0, 0], ["Sn", "4b", 0, 0, 0.5], ["As", "8d", 0.2281, 0.25, 0.125]], "relaxed_in": "RPBE", "starting_structure": "a measured one from the Crystallography Open Database"}, "notes_on_the_results": {"notes": ["Sound, from the elastic constants by the DFT code's RPBE: in a polycrystal 4.13 km/s lengthwise and 2.40 in shear, from a bulk modulus of 47.8 GPa, a shear modulus of 29.3 GPa and a density of 5.11 g/cm³. Its acoustic impedance is 21.1 MRayl.", "The three waves' speeds in km/s are 3.80, 2.73 and 2.72 along a; 3.85, 2.73 and 2.73 along c. Over all directions they range from 1.96 to 4.39.", "Debye temperature: 261 K, from a mean speed of 2.64 km/s, which is over the single crystal's directions and weights the slowest waves most.", "Cahill's model gives 0.52 W/(m K) at 300 K for the conductivity that its lattice would have as a glass, which is roughly the least that it could have.", "In RPBE it is a metal, whose electrons carry and scatter heat, so Slack's estimate is left out."]}, "run_times": {"this_calculation": ["RPBE relaxation in a fixed cell for the elastic constants, 4 runs (8 atoms, 11×11×11 k-mesh): from 1.7 min to 4.1 min (both of those: 6 steps) on 16 vCPUs (Intel Xeon), summing to 10 min."]}}